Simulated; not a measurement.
{"subject": "A step of wet etching: the Ge–O bond of Ge(OH)₃–OSiH₃, attacked in water by H₃O⁺ (hydrolysis), with 4 further water molecules", "context": "The cluster is a free molecule that stands for one site of SiGe's oxide, with no lattice to hold it. The etchant is met in acid baths. Clusters and etchants are crossed systematically, so this needn't be a workable etch, and one step's rate isn't a film's etch rate.", "cluster_smiles": "[OH][Ge:1]([OH])([OH])[O:2][SiH3]", "etchant_smiles": "[OH3+:3]", "numbered_atoms": "1 is the centre, 2 leaves it, and 3 or an atom like it attacks. Protons on N, O, S and halogens are free to move, so the names are of the starting forms.", "total_charge": 1, "method": {"search": "A learned potential (OrbMol-v2), with a correction for the solvent that we fitted to DFT, searched at random for the complexes, intermediates and saddles, with protons passing directly or by way of the other molecules. It kept only paths on which the named etchant breaks the named bond, though a water may bind the centre too, and which leave the cluster's other bonds whole. So an attack by another of the molecules, on another bond or on a capping group may be faster. Most of that search ran on a quicker network that we taught to copy the potential, which then refined the lowest. All structures are closed shells, so no path by way of radicals, or of the solid's own electrons and holes, was searched.", "structures_and_vibrations": "B3LYP-D4 in PySCF, in a C-PCM continuum of water with SMD's radii (but at least 2 Å for metals), then converged the lowest candidates, followed each saddle downhill to both its ends by relaxations in short steps, and gave the vibrations, by differences of its forces. Its basis is def2-SVP on H to F, and def2-TZVP on heavier atoms without the main groups' f functions, with diffuse functions on N, chalcogens and halogens. Every structure, vibration and energy here is from DFT or beyond. ", "energies": "Final energies are single points by PySCF, in the def2-TZVPD basis with density fitting, in SMD's continuum of water at 25 °C, with SMD18's radii for Br and I and at least 2 Å for each metal. Elements past Kr have def2's scalar-relativistic core potentials, and there is no other relativity, no spin–orbit coupling and no counterpoise correction. The second continuum is C-PCM, with 1.2 times the van der Waals radii (1.32 Å for H, and at least 2.4 Å for metals) and no surface tensions. The values in a vacuum are on the same structures. There most ions with two or more negative charges don't bind their last electrons, which only the basis holds in. CCSD(T) is a composite estimate of its basis limit in a vacuum, with ωB97M-V's solvation energy added: Hartree–Fock in quadruple zeta, MP2's correlation extrapolated from triple and quadruple zeta (both by PySCF), and Psi4's DLPNO-CCSD(T) less its local MP2 in triple zeta, with its normal cut-offs, but for a tight one on pairs and looser ones on triples. The bases are jun-cc-pV(n+d)Z for H, B to F and Al to Cl, cc-pwCVnZ for the d block, and aug-cc-pwCVnZ less its highest diffuse shell for the heavier p block, with core potentials from Cu on. The d block's outer cores and the heavier p block's d shells are correlated, and other cores are frozen. On 14 small reactions of ours, the local approximation was 0.014 eV (0.6% of their mean size) from canonical CCSD(T) on average, and at most 0.04 eV (3%), and bound every complex a little too weakly.", "charges_and_bond_orders": "Charges, Wiberg's bond orders (both in intrinsic atomic orbitals) and frontier levels are ωB97M-V's in SMD. Atoms are numbered by their lines in that point's own structure, and angles are in degrees.", "free_energies": "A free energy adds to each method's energy the zero-point and thermal terms of a rigid rotor and harmonic oscillator, with Grimme's free-rotor entropy for soft modes, at 1 mol/L. Each state is the lowest arrangement that was found for it, with no symmetry number or entropy of conformers, so values are for one bond. Changes of conformer and of hydrogen bonds, the moves of protons away from an intermediate's centre or within the reactants' and products' complexes, and a metal's uptake of water are all taken to be fast.", "barriers_and_rates": "The barrier is the largest rise in free energy along the path, from the separate reactants, their complex, or any intermediate that is reached before that rise's top. B3LYP-D4, with estimated thermal terms, judges which minima off the path are so reached. But where such a minimum seemed deep enough to raise the barrier, and its way in lay within about 30 kJ/mol of that top, ωB97M-V at 25 °C settles it for all methods. Every method's barrier is along the path that is lowest by ωB97M-V, which needn't be its own lowest. Rates are Eyring's, with no tunnelling or recrossing. The continuum is that of pure water at 25 °C at every temperature, which is a rough stand-in for a hot or concentrated bath, and its own entropy is counted in the energy. Bringing molecules together costs a gas's entropy here, so a barrier from the separate reactants probably grows too fast with temperature, by roughly 15 kJ/mol in 100 K, and these rates give no reliable activation energy."}, "known_errors": "These calculations missed their check against measurements, in every method. On 31 measured rates of molecules in water, ωB97M-V's barriers are 13 kJ/mol (17%) off on average, which is over a hundredfold in rate. It orders 49 of 53 clearly different pairs of molecules' rates rightly, but its differences are about as far off as the measured ones are large. Against 19 etch rates of Si, Ge and their compounds, each taken as one site's barrier, it's 27 kJ/mol (30%) off, and orders only 16 of 21 clear pairs rightly, so it doesn't predict selectivities. Its 22 activation energies are 30 kJ/mol (51%) too low on average. No molecule tested an oxidation, fluoride's attack on Si, or any bond of Si or Ge but Si–O, and nothing tested HfO₂, ZrO₂, a low-k film or any III–V compound but AlN. H₃O⁺ has to stay beside the bond, and one of its own few waters attacks, so its barrier is probably higher than in a bath. Water's own path also runs in such a bath, so a barrier above water's doesn't mean that this etchant slows the step. In our own tests, three new searches in place of the one, with an earlier and less thorough way of following them up, moved 102 barriers by 4 kJ/mol (6%) on average, 13 of them by over 10, and by at most 26. Converging and vibrating the structures again in a triple-zeta basis on every atom moved 21 smaller cases' barriers by 1.2 kJ/mol (1.4%) on average, and by at most 4. The forces leave out the grid's response. Adding it, on a finer grid, moved 34 structures' free energies by 0.3 kJ/mol on average (0.4% of a typical barrier), and by at most 3.", "separate_reactants": {"about": "The zero of every level is the cluster alone at 1 mol/L, and the etchant together with its waters at 1 mol/L, each in the continuum.", "cluster": {"centre": "Ge2", "centre's_charge": 1.8, "centre's_neighbours": [{"atoms": "Ge2–O5", "group": "O(Si), which leaves", "length_ang": 1.762, "bond_order": 0.74, "charge": -0.98, "hydrogen_bonds_accepted": 0}, {"atoms": "Ge2–O1", "group": "OH", "length_ang": 1.772, "bond_order": 0.78, "charge": -0.86, "hydrogen_bonds_accepted": 0, "angle_from_the_leaving_atom": 102}, {"atoms": "Ge2–O3", "group": "OH", "length_ang": 1.771, "bond_order": 0.78, "charge": -0.87, "hydrogen_bonds_accepted": 0, "angle_from_the_leaving_atom": 113}, {"atoms": "Ge2–O4", "group": "OH", "length_ang": 1.771, "bond_order": 0.78, "charge": -0.87, "hydrogen_bonds_accepted": 0, "angle_from_the_leaving_atom": 112}], "highest_filled_eV": -11.138, "lowest_empty_eV": 0.47, "imaginary_modes_counted_as_real_per_cm": ["2i"]}, "etchant_with_its_waters": {"molecules": "H₃O⁺ + 4 H₂O", "highest_filled_eV": -11.973}}, "mechanism": "associative: the centre takes a new group, and the bond breaks afterwards", "lowest_path_found": [{"point": "the reactants' complex", "molecules": "GeSiH₆O₄ + H₃O⁺ + 4 H₂O", "free_energy_at_25_C_kJ_per_mol": {"ωB97M-V": 24.4, "PBE0-D3(BJ)": 18.0, "r²SCAN-D4": 18.1, "LC-ωPBE-D3(BJ)": 24.7, "ωB97M-V in C-PCM": 29.2}, "energy_without_thermal_terms_by_ωB97M-V_kJ_per_mol": -45.2, "centre": "Ge2", "centre's_charge": 1.79, "centre's_neighbours": [{"atoms": "Ge2–O5", "group": "O(Si), which leaves", "length_ang": 1.778, "bond_order": 0.7, "charge": -0.96, "hydrogen_bonds_accepted": 1}, {"atoms": "Ge2–O1", "group": "OH", "length_ang": 1.774, "bond_order": 0.77, "charge": -0.85, "hydrogen_bonds_accepted": 1, "angle_from_the_leaving_atom": 106}, {"atoms": "Ge2–O3", "group": "OH", "length_ang": 1.772, "bond_order": 0.79, "charge": -0.86, "hydrogen_bonds_accepted": 0, "angle_from_the_leaving_atom": 103}, {"atoms": "Ge2–O4", "group": "OH", "length_ang": 1.759, "bond_order": 0.82, "charge": -0.87, "hydrogen_bonds_accepted": 0, "angle_from_the_leaving_atom": 110}]}, {"point": "saddle 1", "what": "Between the two ends of its descents, Ge2–O11 forms.", "unstable_mode_per_cm": "71i", "that_mode_mostly_changes": ["Ge2–O11"], "free_energy_at_25_C_kJ_per_mol": {"ωB97M-V": 41.4, "PBE0-D3(BJ)": 41.5, "r²SCAN-D4": 37.5, "LC-ωPBE-D3(BJ)": 46.3, "ωB97M-V in C-PCM": 43.5}, "energy_without_thermal_terms_by_ωB97M-V_kJ_per_mol": -26.9, "centre": "Ge2", "centre's_charge": 1.77, "centre's_neighbours": [{"atoms": "Ge2–O5", "group": "O(Si), which leaves", "length_ang": 1.789, "bond_order": 0.7, "charge": -0.96, "hydrogen_bonds_accepted": 1}, {"atoms": "Ge2–O1", "group": "OH", "length_ang": 1.785, "bond_order": 0.74, "charge": -0.83, "hydrogen_bonds_accepted": 1, "angle_from_the_leaving_atom": 104}, {"atoms": "Ge2–O3", "group": "OH", "length_ang": 1.776, "bond_order": 0.76, "charge": -0.82, "hydrogen_bonds_accepted": 1, "angle_from_the_leaving_atom": 102}, {"atoms": "Ge2–O4", "group": "OH", "length_ang": 1.769, "bond_order": 0.8, "charge": -0.85, "hydrogen_bonds_accepted": 0, "angle_from_the_leaving_atom": 102}, {"atoms": "Ge2–O11", "group": "OH₂", "length_ang": 2.74, "bond_order": 0.1, "charge": -0.77, "hydrogen_bonds_accepted": 0, "angle_from_the_leaving_atom": 174}]}, {"point": "intermediate 1", "what": "an adduct", "molecules": "GeSiH₈O₅ + H₃O⁺ + 3 H₂O", "free_energy_at_25_C_kJ_per_mol": {"ωB97M-V": 40.8, "PBE0-D3(BJ)": 40.1, "r²SCAN-D4": 31.1, "LC-ωPBE-D3(BJ)": 45.7, "ωB97M-V in C-PCM": 48.1}, "energy_without_thermal_terms_by_ωB97M-V_kJ_per_mol": -40.9, "centre": "Ge2", "centre's_charge": 1.74, "centre's_neighbours": [{"atoms": "Ge2–O5", "group": "O(Si), which leaves", "length_ang": 1.841, "bond_order": 0.61, "charge": -0.98, "hydrogen_bonds_accepted": 1}, {"atoms": "Ge2–O1", "group": "OH", "length_ang": 1.802, "bond_order": 0.71, "charge": -0.83, "hydrogen_bonds_accepted": 1, "angle_from_the_leaving_atom": 95}, {"atoms": "Ge2–O3", "group": "OH", "length_ang": 1.809, "bond_order": 0.69, "charge": -0.82, "hydrogen_bonds_accepted": 1, "angle_from_the_leaving_atom": 93}, {"atoms": "Ge2–O4", "group": "OH", "length_ang": 1.784, "bond_order": 0.77, "charge": -0.85, "hydrogen_bonds_accepted": 0, "angle_from_the_leaving_atom": 94}, {"atoms": "Ge2–O11", "group": "OH₂", "length_ang": 2.101, "bond_order": 0.35, "charge": -0.7, "hydrogen_bonds_accepted": 0, "angle_from_the_leaving_atom": 179}]}, {"point": "saddle 2", "what": "Between the two ends of its descents, H19 moves from O7 to O5.", "unstable_mode_per_cm": "540i", "that_mode_mostly_changes": ["O7–H19", "O5–H19"], "free_energy_at_25_C_kJ_per_mol": {"ωB97M-V": 49.7, "PBE0-D3(BJ)": 49.5, "r²SCAN-D4": 40.2, "LC-ωPBE-D3(BJ)": 54.4, "ωB97M-V in C-PCM": 53.1}, "energy_without_thermal_terms_by_ωB97M-V_kJ_per_mol": -20.8, "centre": "Ge2", "centre's_charge": 1.75, "centre's_neighbours": [{"atoms": "Ge2–O5", "group": "OH(Si), which leaves", "length_ang": 1.929, "bond_order": 0.48, "charge": -0.88, "hydrogen_bonds_accepted": 0}, {"atoms": "Ge2–O1", "group": "OH", "length_ang": 1.771, "bond_order": 0.78, "charge": -0.88, "hydrogen_bonds_accepted": 0, "angle_from_the_leaving_atom": 93}, {"atoms": "Ge2–O3", "group": "OH", "length_ang": 1.796, "bond_order": 0.72, "charge": -0.83, "hydrogen_bonds_accepted": 1, "angle_from_the_leaving_atom": 90}, {"atoms": "Ge2–O4", "group": "OH", "length_ang": 1.779, "bond_order": 0.78, "charge": -0.84, "hydrogen_bonds_accepted": 0, "angle_from_the_leaving_atom": 88}, {"atoms": "Ge2–O11", "group": "OH₂", "length_ang": 2.08, "bond_order": 0.37, "charge": -0.7, "hydrogen_bonds_accepted": 0, "angle_from_the_leaving_atom": 174}], "other_changing_bonds": [{"atoms": "O5–H19", "length_ang": 1.193, "bond_order": 0.43}, {"atoms": "O7–H19", "length_ang": 1.226, "bond_order": 0.4}]}, {"point": "intermediate 2", "what": "an adduct", "molecules": "GeSiH₉O₅⁺ + 4 H₂O", "free_energy_at_25_C_kJ_per_mol": {"ωB97M-V": 45.7, "PBE0-D3(BJ)": 46.0, "r²SCAN-D4": 37.5, "LC-ωPBE-D3(BJ)": 49.8, "ωB97M-V in C-PCM": 49.6}, "energy_without_thermal_terms_by_ωB97M-V_kJ_per_mol": -26.7, "centre": "Ge2", "centre's_charge": 1.76, "centre's_neighbours": [{"atoms": "Ge2–O5", "group": "OH(Si), which leaves", "length_ang": 1.964, "bond_order": 0.44, "charge": -0.84, "hydrogen_bonds_accepted": 0}, {"atoms": "Ge2–O1", "group": "OH", "length_ang": 1.788, "bond_order": 0.74, "charge": -0.83, "hydrogen_bonds_accepted": 1, "angle_from_the_leaving_atom": 92}, {"atoms": "Ge2–O3", "group": "OH", "length_ang": 1.789, "bond_order": 0.73, "charge": -0.83, "hydrogen_bonds_accepted": 1, "angle_from_the_leaving_atom": 89}, {"atoms": "Ge2–O4", "group": "OH", "length_ang": 1.777, "bond_order": 0.77, "charge": -0.85, "hydrogen_bonds_accepted": 0, "angle_from_the_leaving_atom": 87}, {"atoms": "Ge2–O11", "group": "OH₂", "length_ang": 1.998, "bond_order": 0.43, "charge": -0.69, "hydrogen_bonds_accepted": 0, "angle_from_the_leaving_atom": 178}]}, {"point": "saddle 3", "what": "Between the two ends of its descents, H22 moves from O11 to O8.", "unstable_mode_per_cm": "546i", "that_mode_mostly_changes": ["O11–H22", "O8–H22"], "free_energy_at_25_C_kJ_per_mol": {"ωB97M-V": 50.6, "PBE0-D3(BJ)": 48.2, "r²SCAN-D4": 38.1, "LC-ωPBE-D3(BJ)": 53.2, "ωB97M-V in C-PCM": 53.2}, "energy_without_thermal_terms_by_ωB97M-V_kJ_per_mol": -19.5, "note": "By ωB97M-V, with the thermal terms, it lies under a neighbouring minimum, and so is no barrier from that side.", "centre": "Ge2", "centre's_charge": 1.75, "centre's_neighbours": [{"atoms": "Ge2–O5", "group": "OH(Si), which leaves", "length_ang": 2.053, "bond_order": 0.36, "charge": -0.84, "hydrogen_bonds_accepted": 0}, {"atoms": "Ge2–O1", "group": "OH", "length_ang": 1.794, "bond_order": 0.73, "charge": -0.84, "hydrogen_bonds_accepted": 1, "angle_from_the_leaving_atom": 89}, {"atoms": "Ge2–O3", "group": "OH", "length_ang": 1.793, "bond_order": 0.73, "charge": -0.83, "hydrogen_bonds_accepted": 1, "angle_from_the_leaving_atom": 89}, {"atoms": "Ge2–O4", "group": "OH", "length_ang": 1.782, "bond_order": 0.76, "charge": -0.85, "hydrogen_bonds_accepted": 0, "angle_from_the_leaving_atom": 84}, {"atoms": "Ge2–O11", "group": "OH", "length_ang": 1.901, "bond_order": 0.54, "charge": -0.75, "hydrogen_bonds_accepted": 1, "angle_from_the_leaving_atom": 178}], "other_changing_bonds": [{"atoms": "O8–H22", "length_ang": 1.191, "bond_order": 0.43}, {"atoms": "O11–H22", "length_ang": 1.226, "bond_order": 0.4}]}, {"point": "intermediate 3", "what": "an adduct", "molecules": "GeSiH₈O₅ + H₃O⁺ + 3 H₂O", "free_energy_at_25_C_kJ_per_mol": {"ωB97M-V": 52.9, "PBE0-D3(BJ)": 52.0, "r²SCAN-D4": 44.1, "LC-ωPBE-D3(BJ)": 58.0, "ωB97M-V in C-PCM": 57.6}, "energy_without_thermal_terms_by_ωB97M-V_kJ_per_mol": -25.2, "centre": "Ge2", "centre's_charge": 1.75, "centre's_neighbours": [{"atoms": "Ge2–O5", "group": "OH(Si), which leaves", "length_ang": 2.161, "bond_order": 0.29, "charge": -0.85, "hydrogen_bonds_accepted": 0}, {"atoms": "Ge2–O1", "group": "OH", "length_ang": 1.785, "bond_order": 0.76, "charge": -0.85, "hydrogen_bonds_accepted": 0, "angle_from_the_leaving_atom": 81}, {"atoms": "Ge2–O3", "group": "OH", "length_ang": 1.806, "bond_order": 0.7, "charge": -0.81, "hydrogen_bonds_accepted": 1, "angle_from_the_leaving_atom": 84}, {"atoms": "Ge2–O4", "group": "OH", "length_ang": 1.8, "bond_order": 0.72, "charge": -0.84, "hydrogen_bonds_accepted": 1, "angle_from_the_leaving_atom": 85}, {"atoms": "Ge2–O8", "group": "OH", "length_ang": 1.83, "bond_order": 0.66, "charge": -0.85, "hydrogen_bonds_accepted": 1, "angle_from_the_leaving_atom": 176}]}, {"point": "saddle 4", "what": "Between the two ends of its descents, Ge2–O5 breaks.", "unstable_mode_per_cm": "64i", "that_mode_mostly_changes": ["Ge2–O5"], "free_energy_at_25_C_kJ_per_mol": {"ωB97M-V": 52.0, "PBE0-D3(BJ)": 51.7, "r²SCAN-D4": 45.6, "LC-ωPBE-D3(BJ)": 57.9, "ωB97M-V in C-PCM": 56.5}, "energy_without_thermal_terms_by_ωB97M-V_kJ_per_mol": -23.7, "note": "By ωB97M-V, with the thermal terms, it lies under a neighbouring minimum, and so is no barrier from that side.", "centre": "Ge2", "centre's_charge": 1.76, "centre's_neighbours": [{"atoms": "Ge2–O5", "group": "OH(Si), which leaves", "length_ang": 2.432, "bond_order": 0.17, "charge": -0.88, "hydrogen_bonds_accepted": 0}, {"atoms": "Ge2–O1", "group": "OH", "length_ang": 1.777, "bond_order": 0.78, "charge": -0.85, "hydrogen_bonds_accepted": 0, "angle_from_the_leaving_atom": 78}, {"atoms": "Ge2–O3", "group": "OH", "length_ang": 1.794, "bond_order": 0.72, "charge": -0.81, "hydrogen_bonds_accepted": 1, "angle_from_the_leaving_atom": 79}, {"atoms": "Ge2–O4", "group": "OH", "length_ang": 1.789, "bond_order": 0.74, "charge": -0.83, "hydrogen_bonds_accepted": 1, "angle_from_the_leaving_atom": 80}, {"atoms": "Ge2–O8", "group": "OH", "length_ang": 1.804, "bond_order": 0.71, "charge": -0.84, "hydrogen_bonds_accepted": 1, "angle_from_the_leaving_atom": 174}]}, {"point": "the products' complex", "molecules": "GeH₄O₄ + SiH₄O + H₃O⁺ + 3 H₂O", "free_energy_at_25_C_kJ_per_mol": {"ωB97M-V": 35.7, "PBE0-D3(BJ)": 27.0, "r²SCAN-D4": 27.5, "LC-ωPBE-D3(BJ)": 36.3, "ωB97M-V in C-PCM": 41.9}, "energy_without_thermal_terms_by_ωB97M-V_kJ_per_mol": -31.0, "centre": "Ge2", "centre's_charge": 1.81, "centre's_neighbours": [{"atoms": "Ge2–O5", "group": "OH(Si), which leaves", "length_ang": 3.659, "bond_order": 0, "charge": -0.89, "hydrogen_bonds_accepted": 1}, {"atoms": "Ge2–O1", "group": "OH", "length_ang": 1.77, "bond_order": 0.8, "charge": -0.86, "hydrogen_bonds_accepted": 0}, {"atoms": "Ge2–O3", "group": "OH", "length_ang": 1.771, "bond_order": 0.77, "charge": -0.82, "hydrogen_bonds_accepted": 1}, {"atoms": "Ge2–O4", "group": "OH", "length_ang": 1.778, "bond_order": 0.75, "charge": -0.83, "hydrogen_bonds_accepted": 1}, {"atoms": "Ge2–O11", "group": "OH", "length_ang": 1.778, "bond_order": 0.76, "charge": -0.83, "hydrogen_bonds_accepted": 1}]}], "barrier": {"at_25_C_kJ_per_mol": {"ωB97M-V": 52.9, "PBE0-D3(BJ)": 52.0, "r²SCAN-D4": 45.6, "LC-ωPBE-D3(BJ)": 58.0, "ωB97M-V in C-PCM": 57.6}, "range_over_the_methods_kJ_per_mol": 12.4, "that_range_as_percent_of_ωB97M-V's_barrier": 23, "by_ωB97M-V_it_runs": "from the separate reactants to intermediate 3", "its_parts_by_ωB97M-V_kJ_per_mol": {"energy_in_a_vacuum": -67.7, "the_continuum": 42.5, "zero_point_energy": 15.1, "thermal_enthalpy": -5.5, "minus_T_times_entropy": 68.5}, "the_same_rise_by_the_structures'_B3LYP-D4_kJ_per_mol": 49.0}, "rates": [{"celsius": 25, "barrier_by_ωB97M-V_kJ_per_mol": 52.9, "log10_of_the_rate_per_second_with_1_mol_per_L_of_etchant": {"ωB97M-V": 3.5, "PBE0-D3(BJ)": 3.7, "r²SCAN-D4": 4.8, "LC-ωPBE-D3(BJ)": 2.6, "ωB97M-V in C-PCM": 2.7}, "log10_of_the_dilute_rate_constant_from_the_separate_reactants_by_ωB97M-V_L_per_mol_s": 3.5}, {"celsius": 80, "barrier_by_ωB97M-V_kJ_per_mol": 65.3, "log10_of_the_rate_per_second_with_1_mol_per_L_of_etchant": {"ωB97M-V": 3.2, "PBE0-D3(BJ)": 3.3, "r²SCAN-D4": 4.3, "LC-ωPBE-D3(BJ)": 2.5, "ωB97M-V in C-PCM": 2.5}}, {"celsius": 160, "barrier_by_ωB97M-V_kJ_per_mol": 83.2, "log10_of_the_rate_per_second_with_1_mol_per_L_of_etchant": {"ωB97M-V": 2.9, "PBE0-D3(BJ)": 3.0, "r²SCAN-D4": 3.8, "LC-ωPBE-D3(BJ)": 2.3, "ωB97M-V in C-PCM": 2.4}}], "net_reaction": {"about": "That bond's reaction with the neutral reagent, between separate molecules in the continuum with no explicit water, each at 1 mol/L but for water, which is pure. Against eight measured equilibria, ωB97M-V's net reactions are 28 kJ/mol (109%) too favourable for the four in which HF replaces a borate's OH, and 6 (47%) off on average for the rest.", "smiles": "O + [OH][Ge]([OH])([OH])[O][SiH3] >> O[SiH3] + [OH][Ge]([OH])([OH])[OH]", "free_energy_at_25_C_kJ_per_mol": {"ωB97M-V": 0.3, "PBE0-D3(BJ)": 0.3, "r²SCAN-D4": -0.8, "LC-ωPBE-D3(BJ)": 1.9, "CCSD(T)": 1.5, "ωB97M-V in C-PCM": 1.9}, "energy_without_thermal_terms_by_ωB97M-V_kJ_per_mol": 11.6}, "other_saddles_or_held_points": {"about": "These are the structures' own B3LYP-D4 energies, with no thermal terms, above the reactants' complex. None is on the paths above.", "list": [{"between": ["the products' complex", "intermediate 2"], "is_a_saddle": true, "energy_kJ_per_mol": 54.4, "changing_bonds_ang": ["Ge–O 2.83", "O–H 1.03", "O–H 1.52"]}, {"between": ["intermediate 3", "intermediate 1"], "is_a_saddle": true, "energy_kJ_per_mol": 61.6, "changing_bonds_ang": ["O–H 1.03", "O–H 1.51", "O–H 1.04", "O–H 1.49", "O–H 2.61"]}]}, "starts_in_the_search": 10030, "series": ["Ge–OSiH₃, with OH or F on the centre, in which what changes is the number of F groups on the centre", "Ge(OH)₃–OSiH₃ with each etchant"], "structures_ang": {"the separate cluster": ["O 1.865 -1.162 -1.121", "Ge 0.266 -0.451 -0.840", "O -0.191 0.815 -1.991", "O -1.086 -1.580 -1.021", "O 0.420 0.152 0.808", "Si -0.483 0.978 1.921", "H 1.944 -1.561 -2.004", "H 0.478 1.516 -2.065", "H -0.996 -2.368 -0.460", "H -0.630 2.396 1.510", "H 0.240 0.899 3.210", "H -1.827 0.366 2.054"], "the reactants' complex": ["O -1.142 -0.206 -1.221", "Ge 0.257 0.877 -1.345", "O 0.174 1.961 -2.744", "O 1.808 0.049 -1.303", "O 0.126 1.998 0.028", "Si -0.804 3.343 0.339", "O 1.661 0.991 2.131", "O -0.642 -2.829 -1.766", "O 1.400 -2.356 -0.035", "O 0.428 -1.251 2.100", "O -1.940 -0.651 1.356", "H -0.958 -1.141 -1.501", "H 0.213 1.496 -3.597", "H 1.763 -0.821 -0.834", "H -0.779 3.542 1.805", "H -0.233 4.526 -0.345", "H -2.192 3.117 -0.131", "H 0.817 -1.744 1.299", "H 0.939 -0.360 2.170", "H 1.177 1.463 1.417", "H -0.394 -3.073 -2.673", "H -1.370 -3.427 -1.529", "H 0.691 -2.691 -0.637", "H 2.059 -3.062 0.048", "H -0.547 -1.010 1.852", "H 1.511 1.511 2.937", "H -2.265 0.165 1.769", "H -1.759 -0.416 0.411"], "saddle 1": ["O 1.126 1.307 0.556", "Ge 0.921 -0.417 0.139", "O -0.772 -0.919 0.326", "O 2.167 -1.543 0.694", "O 1.126 -0.472 -1.638", "Si 2.156 -1.295 -2.649", "O -0.865 1.116 -2.802", "O -1.246 2.697 0.837", "O -1.630 -1.568 2.814", "O -2.290 0.942 -0.693", "O 0.897 -0.430 2.879", "H 1.689 1.760 -0.096", "H -1.066 -1.181 1.237", "H 2.179 -1.534 1.668", "H 3.563 -0.915 -2.377", "H 1.783 -0.904 -4.027", "H 1.996 -2.758 -2.475", "H -1.223 0.669 -3.586", "H -0.117 0.553 -2.495", "H -1.828 0.141 -0.278", "H -1.164 3.590 0.467", "H -0.339 2.307 0.800", "H -2.451 -1.128 3.089", "H -1.756 -2.508 3.021", "H -1.808 1.049 -1.600", "H -1.965 1.728 -0.107", "H 0.008 -0.775 3.107", "H 0.909 0.487 3.191"], "intermediate 1": ["O 0.848 1.311 0.304", "Ge 0.969 -0.480 0.463", "O -0.584 -1.406 0.437", "O 2.475 -1.270 0.999", "O 1.300 -0.771 -1.325", "Si 2.463 -1.661 -2.086", "O -0.733 0.152 -2.891", "O -1.775 2.078 0.502", "O -1.781 0.896 2.985", "O -2.315 -0.008 -0.921", "O 0.553 -0.146 2.495", "H 1.134 1.570 -0.589", "H -0.918 -1.626 1.322", "H 2.534 -1.372 1.962", "H 2.158 -1.609 -3.537", "H 2.448 -3.076 -1.638", "H 3.817 -1.097 -1.858", "H -1.752 0.108 -1.789", "H 0.071 -0.134 -2.385", "H -0.554 1.061 -3.179", "H -1.991 2.988 0.247", "H -0.791 1.979 0.430", "H -2.480 0.226 3.047", "H -1.958 1.386 2.148", "H -2.234 0.876 -0.420", "H -1.750 -0.645 -0.368", "H -0.360 0.251 2.703", "H 1.205 0.420 2.941"], "saddle 2": ["O 0.829 1.519 -0.070", "Ge 1.027 -0.124 0.561", "O -0.419 -1.176 0.729", "O 2.654 -0.647 1.053", "O 1.379 -0.874 -1.181", "Si 2.538 -2.017 -1.595", "O -0.270 -0.137 -2.788", "O -1.845 2.183 0.154", "O -1.616 1.614 2.795", "O -2.263 -0.233 -1.081", "O 0.686 0.487 2.520", "H -0.094 1.853 0.044", "H -0.793 -1.161 1.624", "H 2.801 -0.614 2.011", "H 2.184 -2.445 -2.968", "H 2.470 -3.166 -0.667", "H 3.889 -1.417 -1.587", "H -1.130 -0.185 -2.267", "H 0.591 -0.526 -2.007", "H -0.351 -0.761 -3.529", "H -2.250 2.976 -0.230", "H -2.188 1.414 -0.360", "H -2.308 0.993 3.072", "H -1.832 1.856 1.860", "H -3.074 -0.745 -1.223", "H -1.740 -0.709 -0.391", "H -0.226 0.928 2.668", "H 1.350 1.115 2.851"], "intermediate 2": ["O 0.731 1.512 0.248", "Ge 0.949 -0.229 0.595", "O -0.489 -1.293 0.546", "O 2.564 -0.886 0.932", "O 1.294 -0.635 -1.295", "Si 2.537 -1.578 -1.956", "O -0.478 0.174 -2.808", "O -2.018 2.108 0.544", "O -1.684 1.087 3.013", "O -2.453 -0.180 -1.037", "O 0.609 0.133 2.530", "H 1.000 1.732 -0.659", "H -0.856 -1.462 1.429", "H 2.738 -1.026 1.877", "H 2.199 -1.681 -3.392", "H 2.536 -2.909 -1.319", "H 3.831 -0.892 -1.774", "H -1.308 0.097 -2.261", "H 0.532 -0.266 -1.974", "H -0.369 1.119 -3.002", "H -2.372 1.386 -0.019", "H -1.050 2.049 0.392", "H -2.336 0.396 3.210", "H -1.944 1.464 2.126", "H -1.865 -0.709 -0.446", "H -3.228 -0.733 -1.222", "H -0.335 0.515 2.762", "H 1.266 0.705 2.962"], "saddle 3": ["O 0.778 1.298 -0.352", "Ge 1.010 -0.225 0.567", "O -0.441 -1.099 1.155", "O 2.608 -1.007 0.673", "O 0.871 -1.264 -1.198", "Si 2.005 -2.275 -1.938", "O -2.502 0.754 1.537", "O -0.720 2.225 2.692", "O -1.918 1.521 -1.061", "O -1.337 -0.818 -2.342", "O 1.149 0.784 2.172", "H 1.059 1.186 -1.275", "H -0.706 -1.809 0.548", "H 3.129 -0.685 1.427", "H 1.359 -2.722 -3.194", "H 2.286 -3.430 -1.063", "H 3.234 -1.512 -2.231", "H -1.893 -0.016 1.465", "H -0.040 -1.106 -1.683", "H -2.518 1.101 0.616", "H -1.504 1.732 2.255", "H 0.224 1.544 2.438", "H -2.001 -1.488 -2.113", "H -0.977 1.641 -0.797", "H -1.664 0.030 -1.947", "H -0.630 3.079 2.236", "H -2.169 2.325 -1.542", "H 1.307 0.234 2.957"], "intermediate 3": ["O 2.540 -0.457 1.284", "Ge 0.823 -0.154 0.901", "O 0.335 1.488 0.331", "O -0.224 -1.561 0.496", "O 1.588 -0.392 -1.105", "Si 3.173 -0.621 -1.616", "O -2.394 1.106 2.741", "O 0.121 0.150 2.564", "O -2.256 1.690 0.288", "O -2.375 -0.591 -0.915", "O -0.352 -0.180 -2.786", "H 2.709 -0.347 2.234", "H 0.725 1.692 -0.535", "H 0.161 -2.081 -0.229", "H 3.693 -1.899 -1.088", "H 3.119 -0.668 -3.096", "H 4.010 0.512 -1.173", "H 0.847 -0.336 -1.809", "H -2.429 1.503 1.299", "H -2.415 1.876 3.332", "H -1.461 0.759 2.776", "H 0.192 -0.635 3.129", "H -1.242 1.741 0.244", "H -2.461 0.822 -0.203", "H -1.742 -1.078 -0.332", "H -3.174 -1.136 -0.986", "H -0.348 -0.849 -3.488", "H -1.166 -0.355 -2.259"], "saddle 4": ["O 2.511 -0.498 1.334", "Ge 0.786 -0.166 1.064", "O 0.383 1.447 0.390", "O -0.188 -1.564 0.519", "O 1.623 -0.404 -1.208", "Si 3.196 -0.596 -1.714", "O -2.462 1.171 2.721", "O 0.056 0.136 2.686", "O -2.223 1.691 0.258", "O -2.362 -0.615 -0.883", "O -0.417 -0.183 -2.844", "H 2.736 -0.406 2.275", "H 0.813 1.571 -0.473", "H 0.250 -2.010 -0.226", "H 3.742 -1.873 -1.200", "H 3.201 -0.614 -3.197", "H 4.021 0.533 -1.227", "H 0.877 -0.347 -1.884", "H -2.424 1.533 1.269", "H -2.500 1.953 3.295", "H -1.546 0.803 2.823", "H 0.103 -0.645 3.261", "H -1.214 1.739 0.233", "H -2.424 0.807 -0.213", "H -1.719 -1.097 -0.308", "H -3.169 -1.151 -0.918", "H -0.446 -0.842 -3.554", "H -1.201 -0.373 -2.280"], "the products' complex": ["O 2.896 -0.260 1.463", "Ge 1.280 0.425 1.241", "O -0.011 -0.772 1.045", "O 1.353 1.396 -0.247", "O 0.322 -2.046 -1.283", "Si 1.600 -3.021 -1.705", "O -0.095 0.372 -2.331", "O -1.880 2.294 2.394", "O -2.621 0.970 -1.502", "O -2.410 0.265 0.930", "O 0.707 1.356 2.644", "H 2.988 -0.743 2.302", "H 0.116 -1.332 0.228", "H 2.216 1.817 -0.396", "H 2.859 -2.237 -1.776", "H 1.357 -3.664 -3.020", "H 1.699 -4.049 -0.646", "H 0.222 0.621 -3.213", "H 0.158 -1.215 -1.810", "H 0.487 0.838 -1.683", "H -2.336 2.293 3.251", "H -0.943 2.057 2.590", "H -3.260 0.426 -1.988", "H -2.531 0.559 -0.058", "H -1.515 -0.206 0.977", "H -2.290 1.105 1.514", "H -1.736 0.763 -1.900", "H 1.367 1.986 2.980"]}, "run_times": ["search by a learned potential (OrbMol-v2) plus a model of solvation (28 atoms): 800 s on 32 vCPUs (AMD EPYC).", "convergence of saddles, with the descents to their ends, by B3LYP-D4 in C-PCM water, in PySCF, 6 runs (28 atoms): 565 to 2,132 s each on 8 vCPUs (AMD EPYC, Intel Xeon).", "relaxation of the lowest candidates by B3LYP-D4 in C-PCM water, in PySCF, 5 runs (28 atoms): 436 to 581 s each on 8 vCPUs (AMD EPYC, Intel Xeon).", "vibrations by B3LYP-D4 in C-PCM water, in PySCF, 9 runs (28 atoms): 483 to 704 s each on 32 vCPUs (AMD EPYC, Intel Xeon).", "def2-TZVPD single points in PySCF, in four functionals in SMD water, and in ωB97M-V also in C-PCM and a vacuum, 16 runs (3 to 28 atoms): 18 to 1,425 s each on 4 vCPUs (AMD EPYC).", "search by a learned potential (OrbMol-v2) plus a model of solvation, 2 runs (12 to 16 atoms): 72 to 562 s each on 16 vCPUs (AMD EPYC).", "relaxation of the lowest candidates by B3LYP-D4 in C-PCM water, in PySCF, 5 runs (3 to 16 atoms): 17 to 307 s each on 4 vCPUs (AMD EPYC, Intel Xeon).", "vibrations by B3LYP-D4 in C-PCM water, in PySCF, 5 runs (3 to 16 atoms): 7 to 362 s each on 4 vCPUs (AMD EPYC).", "search by a learned potential (OrbMol-v2) plus a model of solvation, 3 runs (3 to 9 atoms): 10 to 198 s each on 4 vCPUs (AMD EPYC, Intel Xeon)."]}